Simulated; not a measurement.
{"formula": "SmEr3S6", "space_group": "P2_1/m", "property": "infrared spectrum", "method": {"name": "r²SCAN, from the harmonic vibrations at Γ and the Born charges", "program": "our DFT code", "known_error": "In our tests of r²SCAN on 200 measured infrared and Raman lines of 41 crystals, half of the frequencies were within 1.6% and nine in ten within 7%, soft ones worst, but no intensity was compared with a measurement; none of those tests used our PAW files with 4f in the core."}, "notes": ["By symmetry, the optical modes are 20Ag + 10Bg, seen in Raman spectra alone; and 9Au + 18Bu, seen in infrared spectra alone.", "Only a few kinds of bond are examined in naming a mode's motion, so it may also stretch others.", "The lines are at their harmonic, transverse frequencies. Stability away from Γ wasn't calculated. Intensities are areas, averaged over directions and for a mole of the formula as it's written. A relative one has the largest as 100, and is null where symmetry forbids the line. Brackets give the direction of the field that is absorbed. Only the main shares of the kinetic energy are given.", "The remaining notes are on the crystal's structure and ground state.", "Sm and Er are calculated as trivalent, with their 4f electrons held in the core, so those moments and levels are left out. Their PAW files are pslibrary's, regenerated with an added f projector that was set by agreement with VASP.", "Sm's empty 4f level may really lie below the conduction band, and narrow the gap.", "The gap in r²SCAN is typically 20 to 30% too narrow, by our tests."], "caution": "Some of these results are doubtful; see the notes after them.", "values": {"infrared_active_lines": 27, "strongest_line_cm-1": 187, "its_intensity_km_per_mol": 826, "total_intensity_km_per_mol": 4824, "highest_polar_longitudinal_frequency_cm-1": 357, "lines": [{"frequency_cm-1": 41, "symmetry": "Au (∥ b)", "relative_intensity": 0, "raman_active": false, "kinetic_energy": "Er 79%, S 19%"}, {"frequency_cm-1": 59, "symmetry": "Au (∥ b)", "relative_intensity": 0, "raman_active": false, "kinetic_energy": "Er 88%"}, {"frequency_cm-1": 61, "symmetry": "Bg", "relative_intensity": null, "raman_active": true, "kinetic_energy": "Er 88%"}, {"frequency_cm-1": 62, "symmetry": "Ag", "relative_intensity": null, "raman_active": true, "kinetic_energy": "Er 74%, Sm 17%"}, {"frequency_cm-1": 64, "symmetry": "Bu (⊥ b)", "relative_intensity": 0, "raman_active": false, "kinetic_energy": "Er 73%"}, {"frequency_cm-1": 67, "symmetry": "Bg", "relative_intensity": null, "raman_active": true, "kinetic_energy": "Er 80%"}, {"frequency_cm-1": 70, "symmetry": "Bu (⊥ b)", "relative_intensity": 0, "raman_active": false, "kinetic_energy": "Er 66%, Sm 25%"}, {"frequency_cm-1": 71, "symmetry": "Ag", "relative_intensity": null, "raman_active": true, "kinetic_energy": "Er 83%"}, {"frequency_cm-1": 71, "symmetry": "Bg", "relative_intensity": null, "raman_active": true, "kinetic_energy": "Er 71%, Sm 22%"}, {"frequency_cm-1": 73, "symmetry": "Au (∥ b)", "relative_intensity": 0, "raman_active": false, "kinetic_energy": "Sm 71%, Er 24%"}, {"frequency_cm-1": 77, "symmetry": "Bg", "relative_intensity": null, "raman_active": true, "kinetic_energy": "Sm 64%, Er 32%"}, {"frequency_cm-1": 81, "symmetry": "Ag", "relative_intensity": null, "raman_active": true, "kinetic_energy": "Er 73%, Sm 18%"}, {"frequency_cm-1": 97, "symmetry": "Bu (⊥ b)", "relative_intensity": 0, "raman_active": false, "kinetic_energy": "Er 64%, Sm 24%"}, {"frequency_cm-1": 100, "symmetry": "Ag", "relative_intensity": null, "raman_active": true, "kinetic_energy": "Er 54%, Sm 34%"}, {"frequency_cm-1": 114, "symmetry": "Ag", "relative_intensity": null, "raman_active": true, "kinetic_energy": "Er 85%"}, {"frequency_cm-1": 118, "symmetry": "Bu (⊥ b)", "relative_intensity": 4, "raman_active": false, "kinetic_energy": "Er 73%, Sm 17%"}, {"frequency_cm-1": 123, "symmetry": "Ag", "relative_intensity": null, "raman_active": true, "kinetic_energy": "Sm 62%, Er 33%"}, {"frequency_cm-1": 125, "symmetry": "Bu (⊥ b)", "relative_intensity": 0, "raman_active": false, "kinetic_energy": "Er 48%, Sm 39%"}, {"frequency_cm-1": 127, "symmetry": "Ag", "relative_intensity": null, "raman_active": true, "kinetic_energy": "Er 68%, Sm 23%"}, {"frequency_cm-1": 133, "symmetry": "Bu (⊥ b)", "relative_intensity": 3, "raman_active": false, "kinetic_energy": "Er 69%, Sm 19%"}, {"frequency_cm-1": 152, "symmetry": "Ag", "relative_intensity": null, "raman_active": true, "kinetic_energy": "Er 58%, S 24%, Sm 18%"}, {"frequency_cm-1": 175, "symmetry": "Ag", "relative_intensity": null, "raman_active": true, "kinetic_energy": "S 78%"}, {"frequency_cm-1": 179, "symmetry": "Bu (⊥ b)", "relative_intensity": 63, "raman_active": false, "kinetic_energy": "S 81%"}, {"frequency_cm-1": 183, "symmetry": "Bu (⊥ b)", "relative_intensity": 89, "raman_active": false, "kinetic_energy": "S 83%", "motion": "stretches Er–S"}, {"frequency_cm-1": 184, "symmetry": "Au (∥ b)", "relative_intensity": 89, "raman_active": false, "kinetic_energy": "S 83%", "motion": "stretches Er–S"}, {"frequency_cm-1": 187, "symmetry": "Au (∥ b)", "relative_intensity": 100, "raman_active": false, "kinetic_energy": "S 85%", "motion": "stretches Er–S"}, {"frequency_cm-1": 201, "symmetry": "Ag", "relative_intensity": null, "raman_active": true, "kinetic_energy": "S 90%", "motion": "stretches Er–S"}, {"frequency_cm-1": 201, "symmetry": "Bg", "relative_intensity": null, "raman_active": true, "kinetic_energy": "S 92%", "motion": "stretches Er–S"}, {"frequency_cm-1": 203, "symmetry": "Bu (⊥ b)", "relative_intensity": 29, "raman_active": false, "kinetic_energy": "S 91%", "motion": "stretches Er–S"}, {"frequency_cm-1": 205, "symmetry": "Au (∥ b)", "relative_intensity": 3, "raman_active": false, "kinetic_energy": "S 90%", "motion": "stretches Er–S"}, {"frequency_cm-1": 210, "symmetry": "Bu (⊥ b)", "relative_intensity": 64, "raman_active": false, "kinetic_energy": "S 88%", "motion": "stretches Er–S"}, {"frequency_cm-1": 216, "symmetry": "Bg", "relative_intensity": null, "raman_active": true, "kinetic_energy": "S 97%", "motion": "stretches Er–S"}, {"frequency_cm-1": 218, "symmetry": "Ag", "relative_intensity": null, "raman_active": true, "kinetic_energy": "S 88%", "motion": "stretches Er–S"}, {"frequency_cm-1": 220, "symmetry": "Bg", "relative_intensity": null, "raman_active": true, "kinetic_energy": "S 94%", "motion": "stretches Er–S"}, {"frequency_cm-1": 222, "symmetry": "Au (∥ b)", "relative_intensity": 5, "raman_active": false, "kinetic_energy": "S 95%", "motion": "stretches Er–S"}, {"frequency_cm-1": 226, "symmetry": "Ag", "relative_intensity": null, "raman_active": true, "kinetic_energy": "S 92%", "motion": "stretches Er–S"}, {"frequency_cm-1": 227, "symmetry": "Bu (⊥ b)", "relative_intensity": 55, "raman_active": false, "kinetic_energy": "S 85%", "motion": "stretches Er–S"}, {"frequency_cm-1": 229, "symmetry": "Bg", "relative_intensity": null, "raman_active": true, "kinetic_energy": "S 98%", "motion": "stretches Er–S"}, {"frequency_cm-1": 230, "symmetry": "Au (∥ b)", "relative_intensity": 2, "raman_active": false, "kinetic_energy": "S 94%", "motion": "stretches Er–S"}, {"frequency_cm-1": 236, "symmetry": "Bu (⊥ b)", "relative_intensity": 28, "raman_active": false, "kinetic_energy": "S 91%", "motion": "stretches Er–S"}, {"frequency_cm-1": 237, "symmetry": "Ag", "relative_intensity": null, "raman_active": true, "kinetic_energy": "S 98%", "motion": "stretches Er–S"}, {"frequency_cm-1": 247, "symmetry": "Bg", "relative_intensity": null, "raman_active": true, "kinetic_energy": "S 93%", "motion": "stretches Er–S"}, {"frequency_cm-1": 250, "symmetry": "Au (∥ b)", "relative_intensity": 9, "raman_active": false, "kinetic_energy": "S 95%", "motion": "stretches Er–S"}, {"frequency_cm-1": 251, "symmetry": "Ag", "relative_intensity": null, "raman_active": true, "kinetic_energy": "S 97%"}, {"frequency_cm-1": 253, "symmetry": "Bg", "relative_intensity": null, "raman_active": true, "kinetic_energy": "S 94%", "motion": "stretches Er–S"}, {"frequency_cm-1": 255, "symmetry": "Bu (⊥ b)", "relative_intensity": 8, "raman_active": false, "kinetic_energy": "S 93%", "motion": "stretches Er–S"}, {"frequency_cm-1": 259, "symmetry": "Ag", "relative_intensity": null, "raman_active": true, "kinetic_energy": "S 98%", "motion": "stretches Er–S"}, {"frequency_cm-1": 268, "symmetry": "Ag", "relative_intensity": null, "raman_active": true, "kinetic_energy": "S 91%", "motion": "stretches Er–S"}, {"frequency_cm-1": 284, "symmetry": "Bu (⊥ b)", "relative_intensity": 0, "raman_active": false, "kinetic_energy": "S 98%", "motion": "stretches Er–S"}, {"frequency_cm-1": 289, "symmetry": "Bu (⊥ b)", "relative_intensity": 0, "raman_active": false, "kinetic_energy": "S 90%", "motion": "stretches Er–S"}, {"frequency_cm-1": 299, "symmetry": "Ag", "relative_intensity": null, "raman_active": true, "kinetic_energy": "S 96%", "motion": "stretches Er–S"}, {"frequency_cm-1": 302, "symmetry": "Bu (⊥ b)", "relative_intensity": 1, "raman_active": false, "kinetic_energy": "S 93%"}, {"frequency_cm-1": 308, "symmetry": "Ag", "relative_intensity": null, "raman_active": true, "kinetic_energy": "S 95%", "motion": "stretches Er–S"}, {"frequency_cm-1": 311, "symmetry": "Bu (⊥ b)", "relative_intensity": 12, "raman_active": false, "kinetic_energy": "S 95%", "motion": "stretches Er–S"}, {"frequency_cm-1": 339, "symmetry": "Ag", "relative_intensity": null, "raman_active": true, "kinetic_energy": "S 96%", "motion": "stretches Er–S"}, {"frequency_cm-1": 340, "symmetry": "Bu (⊥ b)", "relative_intensity": 16, "raman_active": false, "kinetic_energy": "S 97%", "motion": "stretches Er–S"}, {"frequency_cm-1": 351, "symmetry": "Ag", "relative_intensity": null, "raman_active": true, "kinetic_energy": "S 95%", "motion": "stretches Er–S"}]}, "structure": {"cell": {"a": 10.965, "b": 3.933, "c": 11.23, "beta": 108.84}, "sites": [["Sm", "2e", 0.0475, 0.25, 0.1938], ["Er", "2e", 0.1613, 0.25, 0.5858], ["Er", "2e", 0.4384, 0.25, 0.3324], ["Er", "2e", 0.681, 0.25, 0.0023], ["S", "2e", 0.1159, 0.25, 0.9633], ["S", "2e", 0.3955, 0.25, 0.56], ["S", "2e", 0.4775, 0.25, 0.1122], ["S", "2e", 0.738, 0.25, 0.7733], ["S", "2e", 0.8046, 0.25, 0.2511], ["S", "2e", 0.9183, 0.25, 0.5949]], "relaxed_in": "r²SCAN", "starting_structure": "a calculated one from the Materials Project"}, "ground_state": {"method": "r²SCAN", "program": "our DFT code", "energy_above_hull_meV_per_atom": 0, "magnetic_order_without_4f_moments": "none"}, "notes_on_the_results": {"notes": ["The second strongest line, at 184 cm⁻¹, is 89% as strong as the strongest, so a small error could make them change places.", "The Born charges, as means over directions and each element's atoms, are 3.86 for Sm, 3.86 for Er and −2.57 for S. A line's dipole needn't follow from the mean Born charges, since their principal values run from 3.05 to 4.59 for Er and from −3.29 to −1.82 for S."]}, "run_times": {"this_property": ["Our DFT code, r²SCAN DFPT Γ-point phonons, permittivity and Born charges with their ground state (20 atoms, 48 k-points, 336-point k-mesh for the field's response in a reduced basis): 22 min on 16 vCPUs (AMD EPYC)."]}}